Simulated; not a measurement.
{"formula": "CuNiIrS4", "space_group": "Imma", "property": "relaxed structure and formation energy", "method": {"name": "r²SCAN", "program": "dft", "known_error": "On compounds other than oxides and halides in our tests, it missed measured formation enthalpies by 0.06 eV per atom and volumes by 1.6% on average. Its competing phases and elements may have used any of our builds. Put on one zero, their energies agreed within 0.13 meV per atom in nine of ten, but about one magnetic run in fifty ended in another state."}, "notes": ["A learned potential took the relaxation's first steps, and DFT finished it. No distortion of lower symmetry was looked for, except any that an order of spins or orbitals brings, so the crystal may be unstable against one.", "The values with spin–orbit coupling rest on a further run, with no atom moved. All the others leave it out.", "The hull is built from a list of measured and predicted phases of these elements, in the same method. Most of those were relaxed by a learned potential and then loosely by DFT, which in a few left the potential's cell as it was.", "In our tests the cohesive energies of 22 transition metals missed by 0.4 eV per atom on average, and a compound carries its elements' errors in proportion.", "A label such as S1 counts that element's sites, in the structure's order.", "Our list of phases has no other structure of this formula, so none was compared.", "r²SCAN puts Cu's and Ag's filled d levels too high, so such a compound's gap is typically 0.6 to 1.1 eV too narrow, and can close."], "caution": "Some of these results are doubtful; see the notes after them.", "values": {"formation_energy_eV_per_atom": -0.478, "energy_above_hull_meV_per_atom": 0, "cohesive_energy_eV_per_atom": 4.41, "band_gap_eV": 0.0, "states_at_fermi_level_per_eV_per_atom": 0.29, "unenhanced_sommerfeld_coefficient_mJ_per_K2_per_mol_of_atoms": 0.68, "density_g_per_cm3": 6.43, "volume_Å3_per_atom": 16.33, "magnetic_order": "none", "formation_energy_with_spin_orbit_eV_per_atom": -0.48, "band_gap_with_spin_orbit_eV": 0.0, "states_at_fermi_level_with_spin_orbit_per_eV_per_atom": 0.29, "dimensions_of_bonding": 3, "is_polar": false, "nearest_neighbours_Å": {"Cu–S": 2.27, "Ni–S": 2.3, "Ir–S": 2.35}, "neighbours": {"Cu": "4 S (2 at 2.27 and 2 at 2.29 Å) [CuS₄ tetrahedron, angles 107 to 114°]", "Ni": "6 S at 2.30 Å [NiS₆ octahedron, angles 85 to 95°]", "Ir": "6 S (4 at 2.35 and 2 at 2.36 Å) [IrS₆ octahedron, angles 84 to 96°]", "S1": "1 Cu at 2.29 Å, 2 Ni at 2.30 Å and 1 Ir at 2.36 Å", "S2": "1 Cu at 2.27 Å, 1 Ni at 2.30 Å and 2 Ir at 2.35 Å"}, "shortest_distances_of_other_pairs_Å": {"Ni–Ni": 3.41, "Ni–Ir": 3.43, "Ir–Ir": 3.47, "Cu–Ir": 4.0}, "lowest_mixture_of_other_formulas": [{"formula": "CuIrS3", "space_group": "Cmc2_1", "share_of_atoms": 0.714, "formation_energy_eV_per_atom": -0.469, "structure_is_from": "our own calculations"}, {"formula": "NiS", "space_group": "P6_3/mmc", "share_of_atoms": 0.286, "formation_energy_eV_per_atom": -0.486}], "energy_above_that_mixture_meV_per_atom": -4}, "structure": {"cell": {"a": 6.814, "b": 6.947, "c": 9.657}, "sites": [["Cu", "4e", 0, 0.25, 0.6273], ["Ni", "4c", 0.25, 0.25, 0.25], ["Ir", "4a", 0, 0, 0], ["S", "8h", 0, 0.027, 0.2433], ["S", "8i", 0.2315, 0.25, 0.0126]], "relaxed_in": "r²SCAN", "before_relaxation": {"source": "a calculated one from the Alexandria database", "space_group": "Imma", "cell": {"a": 6.854, "b": 7.006, "c": 9.723}, "sites": [["Cu", "4e", 0, 0.25, 0.6291], ["Ni", "4c", 0.25, 0.25, 0.25], ["Ir", "4a", 0, 0, 0], ["S", "8h", 0, 0.0283, 0.2428], ["S", "8i", 0.2306, 0.25, 0.0125]]}}, "notes_on_the_results": {"notes": ["The states at the Fermi level are averaged over about 0.1 eV. Its bands overlap so little that this average may be what gives it most of them, so they and the Sommerfeld coefficient are only rough.", "Through its 4 S, Cu shares corners with 6 Ni and 6 Ir. Through its 6 S, Ni shares edges with 2 Ni and 4 Ir, and corners with 6 Cu. Through its 6 S, Ir shares edges with 4 Ni and 2 Ir, and corners with 6 Cu.", "The formation energy is relative to fcc Cu, ferromagnetic fcc Ni, fcc Ir and orthorhombic S₈.", "The relaxed crystal is itself among the listed phases, one from Alexandria.", "No lower state came from starting with parallel or opposed spins.", "It has no gap, as the valence and conduction bands overlap, by at least 0.15 eV.", "With spin–orbit coupling it has no gap, as the valence and conduction bands overlap by at least 0.08 eV. Without it there is none, as they overlap by at least 0.15 eV. The two overlaps come from different k-points, so a change in them needn't all be the coupling's."]}, "run_times": {"relaxation_and_ground_state": ["The learned potential PET-OMat, first guess at the structure, which DFT may not use (14 atoms): 9 s on 4 vCPUs (AMD EPYC).", "r²SCAN single point, 8 runs (14 atoms): from 16 s (5×5×5 k-mesh, light settings) to 44 s (48 k-points, spin-polarised) on 4 vCPUs (Intel Xeon), summing to 3.7 min.", "r²SCAN single point, 6 runs: from 14 s to 58 s (both of those: 28 atoms, 72 k-points, spin-polarised, light settings) on 16 vCPUs, summing to 3.2 min.", "r²SCAN relaxation (14 atoms, 192 k-points, 6 steps): 8 s on 16 vCPUs (AMD EPYC).", "r²SCAN single point with band energies, 2 runs (14 atoms, 192 k-points): 12 s (bands at 176 k-points) and 23 s (bands at 543 k-points) on 16 vCPUs (AMD EPYC).", "r²SCAN single point with band energies, 2 runs (14 atoms, 192 k-points): 20 s (bands at 15 k-points) and 23 s (bands at 25 k-points) on 4 vCPUs (Intel Xeon).", "r²SCAN single point with density of states (14 atoms, 75 k-points, 600-point k-mesh for the density of states): 7 s on 16 vCPUs (AMD EPYC).", "r²SCAN+SOC single point with density of states (14 atoms, 75 k-points, 600-point k-mesh for the density of states): 18 s on 16 vCPUs (AMD EPYC).", "r²SCAN+SOC single point with band energies (14 atoms, 75 k-points, bands at 12 k-points): 10 s on 16 vCPUs (AMD EPYC).", "Together these used 91 vCPU-minutes."]}}